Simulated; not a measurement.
{"title": "Selective deposition: a molecule's loss from a full layer of BuPO₃H₂ [butylphosphonic acid] on bare Mo(110), by H₂O [water]", "notation": "A star marks what is bound to the surface. Where an atom or a bond is called the face's, it may be the layer's.", "scope": "Only a few sorts of loss were searched, and “the by-product” is whatever leaves the layer. The co-reactant has to react within the layer. Any that splits elsewhere on the metal and diffuses in is left out. No other isomer of what leaves was searched.", "series": [{"series": "Selective deposition: a molecule's loss from a layer of BuPO₃H₂ [butylphosphonic acid] on each surface, by H₂O [water]", "what_changes": "the surface"}, {"series": "Selective deposition: a molecule's loss from a layer of each inhibitor on bare Mo(110), by H₂O [water]", "what_changes": "the inhibitor"}, {"series": "Selective deposition: a molecule's loss from a layer of BuPO₃H₂ [butylphosphonic acid] on bare Mo(110), by each co-reactant", "what_changes": "the co-reactant"}], "method": {"slab": "The slab was cut from the bulk crystal, with 4 atomic layers. The lowest 2 are held at the bulk's places. Its pattern was then repeated in a wider cell. It carries a layer of PC₄H₁₀O₃ from BuPO₃H₂, held by O–Mo bonds (BuPO₃H₂ → PC₄H₁₀O₃* + ½ H₂), with 9 in the cell, or 5.9 per nm². Learned potentials proposed that packing, and it's full by our own criterion. For each sort of loss up to three molecules were tried, from the half that the potential finds better held (or the nearest pairs, for a disulfide), and the easiest is given. A weaker one may go sooner, and the last ones later. For this record DFT relaxed all but the 44 held atoms of the slab's 250 (Mo₈₈P₉C₃₆H₉₀O₂₇), in a periodic cell of 12.96 by 13.34 Å at 117° (1.54 nm²) that is 32.5 Å high.", "dft": "Plane-wave PAW DFT, with a cutoff of 540 eV (around which the plane waves fade out), a 2×2 mesh of k-points shifted from Γ by 0.5 and 0.5 of a step, Gaussian smearing of 0.2 eV and a dipole correction. Each gas is one molecule in a box, at the same cutoff. Structures were converged on r²SCAN+rVV10's own forces, to 0.03 eV/Å unless a doubt says otherwise, by our optimiser, in which a learned potential only chooses the next point. Each energy is then a single point with a search for lower electronic states, magnetic ones included. The values in optB88-vdW, rev-vdW-DF2 and RPBE are such single points on r²SCAN+rVV10's structures, and not those methods' own minima or saddles. RPBE has no dispersion term, so can put a state that dispersion binds, as it does a large adsorbed molecule, far too high.", "search_for_poses": "The bound state is the lowest unreacted one that the searches for reactions met, so only places near the reacting sites were tried.", "search_for_reactions": "The sorts of reaction were chosen by rule, from the molecule's groups and the face's sites. Each was searched with the potential PET-MAD (PET-MAD-S 1.6, learned from r²SCAN without spin), with D3(BJ) added, from many docked starts at a few sites of each kind, by climbing from half-made bonds and by driving them. DFT followed the likeliest paths of the likeliest sorts, going by their tops and by how firmly their products are held. A product is its own path's, and a lower one may lie at another site. A saddle has a negative curvature in DFT, and was followed down on both sides. No barrier was searched for between the gas, the bound state and a path's own start. A lower path, or another reaction altogether, may exist.", "warnings": "The optimiser's points go through the program's interface for dynamics, which can warn of a trajectory's energy whenever the search jumps to an unrelated structure. A real change of electronic state at a given structure shows against its single point, and is then listed as a doubt.", "states": "All of these are r²SCAN+rVV10's, unless a key names another method. An atom's number is its place in the cell, and a bonded neighbour is any atom within about 1.3 times the sum of the covalent radii, which at a saddle can be a mere contact. Energies count from the surface before the step, with any arriving gas far away. An imaginary wavenumber is from DFT's curvature along a direction that the optimiser's model gave, so its size is a lower limit. Where a molecule has no bound empty level, its LUMO is a state of its box. The dipole is the whole cell's, and is positive where its positive end is on top. Lists of vibrations hold the other atoms still, and so can give a smaller imaginary one. Positions are those of the molecule and the atoms that hold it, with the vacuum along +z."}, "known_errors": ["This method's transition states missed our check against measurements: r²SCAN+rVV10 put 18 of 19, mostly of small molecules on silicon and metals, lower against the gas than experiments do, and was off by 0.38 eV on average (76% of their mean size, or 3.7 decades in a rate at 250 °C), and rev-vdW-DF2 by 0.30 eV (59%). A second check judged r²SCAN+rVV10's mean errors by pass marks that we fixed beforehand. Its measurements are mostly of small molecules, and its desorptions mostly of weakly bound ones, near 200 K. The 55 free-energy barriers to desorption from metals were 22% off, mostly too high, which passes, but is no better than guessing one value for all (rev-vdW-DF2 was 30% off, mostly too low, and misses). Without Au and Ag r²SCAN+rVV10's error is 32%, which would miss. The 31 on bare oxides and graphite were 18% off, which passes (rev-vdW-DF2 was 29% off, and misses). The 20 prefactors of desorption were 1.5 decades off, mostly too high, which only just passes, but is no better than guessing one value for all. The 16 free-energy barriers to a first reaction on metals were 26% off, mostly too low, which misses (rev-vdW-DF2 was 26% off, mostly too low, and misses). The 14 free-energy barriers to a layer's decomposition on metals were 51% off, mostly too high, which misses, and is no better than guessing one value for all (rev-vdW-DF2 was 50% off, and misses). The worst was four times too high, in a perfect layer that left its fragments no free site, and 3 more layers gave no value. The 10 chances that a precursor reacts at a collision were 4.2 decades off, too high in 8, which misses, and is no better than guessing one value for all (rev-vdW-DF2 was 4.0 decades off, too high in 8, and misses). About half of those references are our estimates from the dose that saturates a face, whereas the calculation is for its best site. The 12 chances that H₂ or CH₄ reacts at a collision with a metal were 1.6 decades off, too high in 12, which passes (rev-vdW-DF2 was 1.0 decades off, too high in 10, and passes). The 43 full layers' densities were 27% off, which misses. On metals the outcome was right for 42 of 43 molecules that react on heating, and 18 of 27 that leave whole, which misses. Another 5 of its slowest cases hadn't ended. No rate was checked for a precursor of Mo, Ru or Hf, on a native oxide, or for any precursor on a layer.", "Outside the rates, energies are electronic ones, extrapolated to no smearing, with no zero-point, thermal or entropy terms and no spin–orbit coupling. They hold for this slab and coverage, and the slab's size wasn't varied for this case.", "The layer is one small, perfect patch, and its neighbours' rearranging adds noise to every energy. A molecule beside a gap, a step or an earlier loss may go much sooner. One that has made further bonds to the face or to its neighbours, which this layer leaves out, may go much later.", "These are calculated steps on ideal slabs, and no forecast of whether or where a film grows, even where the methods agree. A rule that we built on such steps called 22 of 50 published cases of selective deposition rightly (44%), where always saying “no selectivity” gets 25."], "doubts": ["Some of these results are doubtful; see the notes after them."], "binding": {"value": {"quantity": "adsorption energy, which is negative where it binds. With its sign turned it's the barrier to desorption, if none lies in the way of adsorption", "eV": {"r²SCAN+rVV10": -0.17, "optB88-vdW": -0.13, "rev-vdW-DF2": -0.1, "RPBE": 0.13}, "agreement": "The slab's 3 methods with dispersion agree on the sign, and span 0.07 eV, or 41% of r²SCAN+rVV10's value. RPBE, without dispersion, has the opposite sign to r²SCAN+rVV10."}, "held_by": "no bond or hydrogen bond, going by distances", "shortest_distances_Å": {"its H to the face's C": 2.43}, "states": {"the surface alone": {"bonded_neighbours_Å": {"C125": "H133 1.09, H135 1.09, H134 1.09, C126 1.52", "C179": "H189 1.09, H187 1.09, H188 1.09, C180 1.52"}, "bader_charges_e": {"C125": 0.04, "C179": 0.04}, "work_function_eV": 2.53, "dipole_e_Å": 1.95}, "the free molecule": {"bonded_neighbours_Å": {"O251": "H252 0.96, H253 0.96", "H252": "O251 0.96", "H253": "O251 0.96"}, "bader_charges_e": {"O251": -1.13, "H252": 0.57, "H253": 0.57}, "homo_lumo_gap_eV": {"r²SCAN+rVV10": 7.22}}, "the bound molecule": {"bonded_neighbours_Å": {"C125": "H134 1.09, H133 1.09, H135 1.09, C126 1.52", "C179": "H187 1.09, H189 1.09, H188 1.09, C180 1.52", "O251": "H253 0.96, H252 0.96", "H252": "O251 0.96", "H253": "O251 0.96"}, "bader_charges_e": {"C125": 0.02, "C179": 0.02, "O251": -1.15, "H252": 0.57, "H253": 0.57, "sum over the atoms from the gas": -0.01}, "work_function_eV": 2.93, "dipole_e_Å": 1.61}}, "vibrations": {"method": "r²SCAN+rVV10, harmonic, with imaginary wavenumbers written as negative", "moving_atoms": "H2O", "zero_point_energy_less_the_reactants_eV": 0.04, "wavenumbers_per_cm": [3879, 3784, 1633, 208, 161, 118, 87, 73, 47]}, "positions_Å": "C125 -1.40 8.44 20.44; C126 -0.66 7.91 19.23; H133 -0.94 9.36 20.83; H134 -2.44 8.69 20.19; H135 -1.44 7.71 21.25; C179 3.46 7.16 20.50; C180 4.21 6.63 19.29; H187 3.89 8.11 20.85; H188 2.41 7.35 20.24; H189 3.48 6.45 21.33; O251 1.17 8.24 22.75; H252 1.88 7.91 22.20; H253 0.41 8.27 22.17"}, "reactions": [{"sort": "the group's replacement by the co-reactant", "equation": "C₄H₁₀O₃P* + H₂O → BuPO₃H₂ + OH*", "reacting_bonds": {"where_the_path's_search_began": "at a Mo atom bonded to ten Mo and one O, for the third molecule that was tried", "bonds_to_form": ["H252–O184"], "bonds_to_break": ["O251–H252"], "pairs_that_the_search_drew_together": ["O251–Mo67"], "bonds_free_to_break_or_stay": ["O184–Mo67", "O184–Mo87", "O185–Mo69"]}, "outcome": "One saddle was found on the path. The product has a lower form, which a learned potential found and DFT relaxed, and the way to it wasn't calculated.", "doubts": ["Some of these results are doubtful; see the notes after them."], "values": [{"quantity": "barrier, from the bound molecule to the highest saddle", "eV": {"r²SCAN+rVV10": 0.72, "optB88-vdW": 0.78, "rev-vdW-DF2": 0.77, "RPBE": 1.27}, "agreement": "The slab's 3 methods with dispersion span 0.06 eV, or 8% of r²SCAN+rVV10's value."}, {"quantity": "energy of the highest saddle, from the reactants apart", "eV": {"r²SCAN+rVV10": 0.54, "optB88-vdW": 0.65, "rev-vdW-DF2": 0.67, "RPBE": 1.4}, "agreement": "The slab's 3 methods with dispersion agree on the sign, and span 0.13 eV, or 24% of r²SCAN+rVV10's value. RPBE, without dispersion, has the same sign as r²SCAN+rVV10."}, {"quantity": "reaction energy with all the products on the surface, from the reactants apart", "eV": {"r²SCAN+rVV10": 0.48, "optB88-vdW": 0.56, "rev-vdW-DF2": 0.59, "RPBE": 1.31}, "agreement": "The slab's 3 methods with dispersion agree on the sign, and span 0.11 eV, or 23% of r²SCAN+rVV10's value. RPBE, without dispersion, has the same sign as r²SCAN+rVV10."}, {"quantity": "reaction energy with the by-product in the gas, from the reactants apart", "eV": {"r²SCAN+rVV10": 0.85, "optB88-vdW": 0.74, "rev-vdW-DF2": 0.45, "RPBE": -2.69}, "agreement": "The slab's 3 methods with dispersion agree on the sign, and span 0.40 eV, or 47% of r²SCAN+rVV10's value. RPBE, without dispersion, has the opposite sign to r²SCAN+rVV10."}, {"quantity": "the same, with the product in its settled form", "eV": {"r²SCAN+rVV10": 0.53, "optB88-vdW": 0.4, "rev-vdW-DF2": 0.15, "RPBE": -2.8}, "agreement": "The slab's 3 methods with dispersion agree on the sign, and span 0.38 eV, or 72% of r²SCAN+rVV10's value. RPBE, without dispersion, has the opposite sign to r²SCAN+rVV10."}, {"quantity": "desorption energy of the by-product, which includes the surface's relaxation afterwards, with no barrier searched for", "eV": {"r²SCAN+rVV10": 0.37, "optB88-vdW": 0.18, "rev-vdW-DF2": -0.14, "RPBE": -4.01}, "agreement": "The slab's 3 methods with dispersion disagree on the sign, and span 0.51 eV, or 138% of r²SCAN+rVV10's value. RPBE, without dispersion, has the opposite sign to r²SCAN+rVV10."}], "states": [{"state": "the path's start", "is": "a minimum", "energy_eV": 0.27, "lengths_Å": {"H252–O184": 1.46, "O251–H252": 1.02, "O251–Mo67": 2.21, "O184–Mo67": 3.1, "O184–Mo87": 2.36, "O185–Mo69": 2.37}, "other_bonds_since_the_reactants": "Mo70–O251 formed"}, {"state": "the saddle", "is": "a saddle", "energy_eV": 0.54, "lengths_Å": {"H252–O184": 0.98, "O251–H252": 2.37, "O251–Mo67": 2.09, "O184–Mo67": 3.23, "O184–Mo87": 2.43, "O185–Mo69": 2.27}, "angles_deg": {"O251–H252–O184": 102, "Mo67–O184–H252": 49, "Mo87–O184–H252": 93}, "imaginary_wavenumber_per_cm": 219, "bonded_neighbours_Å": {"Mo67": "O251 2.09, 10 Mo at 2.59 to 3.19", "Mo69": "O185 2.27, 10 Mo at 2.64 to 3.14", "Mo87": "O184 2.43, 10 Mo at 2.66 to 3.15", "O184": "H252 0.98, P183 1.60, Mo87 2.43", "O185": "P183 1.51, Mo69 2.27", "O251": "H253 0.97, Mo67 2.09, Mo70 2.20", "H252": "O184 0.98"}, "bader_charges_e": {"Mo67": 0.27, "Mo69": 0.24, "Mo87": 0.17, "O184": -1.45, "O185": -1.51, "O251": -1.23, "H252": 0.65}, "work_function_eV": 2.42, "dipole_e_Å": 2.04, "other_bonds_since_the_reactants": "Mo70–O251 formed, and Mo87–O221 parted"}, {"state": "the path's end", "is": "a minimum", "energy_eV": 0.48, "lengths_Å": {"H252–O184": 1.01, "O251–H252": 2.92, "O251–Mo67": 2.08, "O184–Mo67": 3.14, "O184–Mo87": 2.34, "O185–Mo69": 2.25}, "bonded_neighbours_Å": {"Mo67": "O251 2.08, 10 Mo at 2.60 to 3.18", "Mo69": "O185 2.25, 10 Mo at 2.64 to 3.14", "Mo87": "O184 2.34, 10 Mo at 2.65 to 3.15", "O184": "H252 1.01, P183 1.59, Mo87 2.34", "O185": "P183 1.51, Mo69 2.25", "O251": "H253 0.97, Mo67 2.08, Mo70 2.18", "H252": "O184 1.01"}, "bader_charges_e": {"Mo67": 0.31, "Mo69": 0.24, "Mo87": 0.19, "O184": -1.49, "O185": -1.51, "O251": -1.23, "H252": 0.68}, "work_function_eV": 2.39, "dipole_e_Å": 2.07, "other_bonds_since_the_reactants": "Mo70–O251 formed, and Mo87–O221 parted"}, {"state": "the surface after the step", "is": "a minimum", "lengths_Å": {"O251–Mo67": 2.14}, "bonded_neighbours_Å": {"Mo67": "O251 2.14, 10 Mo at 2.60 to 3.24", "Mo69": "10 Mo at 2.55 to 3.13", "Mo87": "O221 2.18, 10 Mo at 2.63 to 3.14", "O251": "H253 0.97, Mo67 2.14, Mo70 2.24"}, "bader_charges_e": {"Mo67": 0.27, "Mo69": 0.05, "Mo87": 0.24, "O251": -1.25}, "work_function_eV": 2.63, "dipole_e_Å": 1.87, "other_bonds_since_the_reactants": "Mo70–O251 formed, and Mo80–O95 parted"}, {"state": "the leaving gas", "is": "a molecule of PC₄H₁₁O₃", "lengths_Å": {"H252–O184": 0.96}, "bonded_neighbours_Å": {"O184": "H252 0.96, P183 1.60", "O185": "P183 1.47", "H252": "O184 0.96"}, "bader_charges_e": {"O184": -1.4, "O185": -1.54, "H252": 0.61}, "homo_lumo_gap_eV": {"r²SCAN+rVV10": 6.81}}, {"state": "the settled product", "bonded_neighbours_Å": {"Mo67": "O251 2.18, 10 Mo at 2.58 to 3.19", "Mo69": "O251 2.23, 10 Mo at 2.61 to 3.18", "Mo87": "O221 2.17, 10 Mo at 2.64 to 3.12", "O251": "H253 0.97, Mo70 2.16, Mo67 2.18, Mo69 2.23"}, "bader_charges_e": {"Mo67": 0.22, "Mo69": 0.21, "Mo87": 0.26, "O251": -1.27}, "work_function_eV": 2.59, "dipole_e_Å": 1.91}], "vibrations_at_its_top": {"method": "r²SCAN+rVV10, harmonic, with imaginary wavenumbers written as negative", "moving_atoms": "C4H14O7P", "zero_point_energy_less_the_reactants_eV": 0.08, "wavenumbers_per_cm": [3589, 3520, 3159, 3088, 3083, 3068, 3051, 3026, 3023, 3012, 2994, 2974, 2904, 2074, 1493, 1487, 1477, 1464, 1409, 1395, 1393, 1373, 1328, 1324, 1300, 1243, 1233, 1223, 1146, 1112, 1088, 1067, 1062, 1051, 1041, 1025, 1010, 926, 905, 899, 883, 858, 849, 843, 833, 830, 766, 756, 747, 715, 537, 513, 488, 486, 465, 455, 436, 424, 368, 362, 349, 341, 323, 313, 299, 293, 266, 253, 252, 217, 198, 173, 149, 141, 135, 88, 70, -215]}, "positions_Å": {"the saddle": "Mo67 6.11 6.49 12.50; Mo69 3.83 8.65 12.58; Mo70 3.52 5.86 12.68; Mo87 6.49 9.16 12.58; C179 3.54 7.49 20.72; C180 4.30 7.03 19.49; C181 4.21 8.02 18.33; C182 5.09 7.56 17.17; P183 5.05 8.66 15.76; O184 6.42 8.59 14.94; O185 3.85 8.60 14.85; O186 5.16 10.05 16.41; H187 3.95 8.44 21.10; H188 2.48 7.66 20.49; H189 3.59 6.76 21.53; H190 3.93 6.05 19.16; H191 5.35 6.87 19.74; H192 3.17 8.11 18.01; H193 4.53 9.01 18.67; H194 6.14 7.53 17.49; H195 4.84 6.55 16.85; H196 4.83 10.78 15.71; O251 4.98 6.35 14.25; H252 6.84 7.72 14.79; H253 5.12 5.50 14.70", "the surface after the step": "Mo67 6.09 6.58 12.57; Mo69 3.84 8.66 12.47; Mo70 3.51 5.89 12.67; Mo87 6.42 9.20 12.57; O251 4.87 6.57 14.32; H253 5.08 5.76 14.81"}, "notes_on_the_results": {"doubts": ["The path's start lies 0.45 eV above the adsorbed complex. No path up to it was converged, so a higher saddle may lie there.", "By the adsorbed complex, Mo80–O95 parted too. The energies include that."]}}], "rates": {"about": "Rates are by transition-state theory, from each named method's energies on r²SCAN+rVV10's structures, with a value for each temperature. The spread is the range of the methods' logarithms. rev-vdW-DF2 and optB88-vdW are close kin, so their agreement shows little. Gases are ideal, with their translation, rigid rotation, symmetry number and spin. Calculated vibrations are r²SCAN+rVV10's harmonic ones, of the whole molecule and of the surface's light atoms that it engages. A small imaginary one counts as real, and any under 50 cm⁻¹ is raised to that. Every site is taken to cover 0.2 nm², to match the calculated one, to ignore its neighbours and to trap each molecule that strikes it while it's empty. Desorption follows from that by detailed balance. “At once” marks a constant over kT/h, about 10¹³ s⁻¹, where this theory fails and no spread is given. A reaction's rate is how fast an unreacted site is converted for good, if that were its only reaction. A layer's group that leaves as a molecule counts as lost only once it's in the gas. The rate includes the wait for a molecule, so it can't exceed the collisions, and methods that all reach that limit may still differ on the barrier. Tunnelling, other conformers and a weakly bound molecule's free gliding are left out, so the spread isn't the whole error. These are single steps on an ideal face, and not rates of growth.", "celsius": [150, 250, 350, 450], "gas_pressure_Pa": 10, "log10_collisions_with_a_site_per_second": [4.8, 4.7, 4.7, 4.7], "the_whole_molecule": {"vibrations": "calculated", "entropy_of_adsorption_J_per_mol_K_at_250_C_and_1_bar": -95, "desorption": {"log10_prefactor_per_second_at_250_C": 13.5, "arrhenius_activation_energy_eV_at_250_C": {"r²SCAN+rVV10": 0.06}, "log10_rate_constant_per_second": {"r²SCAN+rVV10": [12.7, 12.9, 12.9, 13.0], "rev-vdW-DF2": ["at once", "at once", "at once", "at once"], "optB88-vdW": ["at once", "at once", "at once", "at once"]}}, "log10_share_of_sites_taken_if_it_did_not_react": {"r²SCAN+rVV10": [-7.9, -8.1, -8.2, -8.3], "rev-vdW-DF2": [-8.8, -8.8, -8.8, -8.8], "optB88-vdW": [-8.4, -8.5, -8.6, -8.6], "spread": [0.9, 0.7, 0.6, 0.5]}}, "reactions": [{"equation": "C₄H₁₀O₃P* + H₂O → BuPO₃H₂ + OH*", "vibrations": "calculated", "over_its_transition_state_from_the_bound_molecule": {"log10_prefactor_per_second_at_250_C": 9.6, "arrhenius_activation_energy_eV_at_250_C": {"r²SCAN+rVV10": 0.68, "rev-vdW-DF2": 0.74, "optB88-vdW": 0.75}, "log10_rate_constant_per_second": {"r²SCAN+rVV10": [1.4, 3.0, 4.0, 4.8], "rev-vdW-DF2": [0.8, 2.5, 3.6, 4.4], "optB88-vdW": [0.6, 2.3, 3.5, 4.3], "spread": [0.8, 0.7, 0.5, 0.5]}}, "log10_reverse_rate_constant_per_second": {"r²SCAN+rVV10": [12.4, 12.5, 12.7, 12.7], "rev-vdW-DF2": [12.2, 12.4, 12.6, 12.7], "optB88-vdW": [12.1, 12.4, 12.5, 12.6], "spread": [0.3, 0.1, 0.2, 0.1]}, "desorption_of_its_by_product": "at once", "log10_chance_that_a_colliding_molecule_reacts_before_it_leaves": {"r²SCAN+rVV10": [-11.3, -9.9, -8.9, -8.2], "rev-vdW-DF2": [-12.8, -11.1, -9.9, -9.1], "optB88-vdW": [-12.5, -10.9, -9.8, -8.9], "spread": [1.5, 1.2, 1.0, 0.9]}, "log10_rate_per_site_per_second": {"r²SCAN+rVV10": [-6.5, -5.2, -4.2, -3.5], "rev-vdW-DF2": [-8.0, -6.4, -5.2, -4.4], "optB88-vdW": [-7.7, -6.2, -5.1, -4.3], "spread": [1.5, 1.2, 1.0, 0.9]}}]}, "notes_on_the_results": {"doubts": ["The layer is crowded, in that its weakest molecule gains 1.9 eV less than a lone one in r²SCAN+rVV10. Any one molecule's loss can relieve that, so a fast loss may only thin the layer.", "The face has rearranged under the bound molecule, in that 1 of its Mo–O bonds parted. The binding includes that, and no barrier to it was searched for."]}, "run_times": ["r²SCAN+rVV10 relaxation, with the learned potential PET-MAD choosing the steps, 7 runs (234 to 253 atoms): 375 to 3,230 s each on 16 vCPUs (AMD EPYC, Intel Xeon).", "r²SCAN+rVV10 single point, with a search for lower electronic states, 10 runs (234 to 253 atoms): 1,616 to 5,150 s each on 16 vCPUs (AMD EPYC, Intel Xeon).", "r²SCAN+rVV10 relaxation of a molecule in the DFT code, with the learned potential PET-MAD choosing the steps, 2 runs (3 to 19 atoms): 14 to 100 s each on 8 vCPUs (AMD EPYC, Intel Xeon).", "r²SCAN+rVV10 single point of a molecule in the DFT code, with a search for lower electronic states, 2 runs (3 to 19 atoms): 15 to 113 s each on 8 vCPUs (AMD EPYC, Intel Xeon).", "search for the step's paths with the learned potential PET-MAD and D3(BJ) (253 atoms): 6,336 s on 32 vCPUs (Intel Xeon).", "r²SCAN+rVV10 search for saddles and their ends in the DFT code, with the learned potential PET-MAD choosing the steps (253 atoms): 15,094 s on 16 vCPUs (AMD EPYC).", "anneals by molecular dynamics, and relaxations with a learned potential, and not DFT (234 atoms): 62 s on one shared H100.", "rev-vdW-DF2 single point, with a search for lower electronic states, 2 runs (234 to 250 atoms): 1,055 to 1,236 s each on 16 vCPUs (AMD EPYC).", "optB88-vdW single point, with a search for lower electronic states, 2 runs (234 to 250 atoms): 850 to 979 s each on 16 vCPUs (AMD EPYC).", "RPBE single point, with a search for lower electronic states, 2 runs (234 to 250 atoms): 824 to 1,621 s each on 16 vCPUs (AMD EPYC, Intel Xeon).", "rev-vdW-DF2 single point of a molecule in the DFT code, with a search for lower electronic states, 2 runs (3 to 19 atoms): 9 to 23 s each on 8 vCPUs (AMD EPYC).", "optB88-vdW single point of a molecule in the DFT code, with a search for lower electronic states, 2 runs (3 to 19 atoms): 16 to 23 s each on 8 vCPUs (AMD EPYC).", "RPBE single point of a molecule in the DFT code, with a search for lower electronic states, 2 runs (3 to 19 atoms): 6 to 12 s each on 8 vCPUs (AMD EPYC).", "a run of the DFT code that needed more memory (253 atoms): 2,257 s on 16 vCPUs (AMD EPYC).", "rev-vdW-DF2 single points on 4 structures in the DFT code, with a search for lower electronic states (253 atoms): 2,500 s on 32 vCPUs (AMD EPYC).", "optB88-vdW single points on 4 structures in the DFT code, with a search for lower electronic states (253 atoms): 4,369 s on 16 vCPUs (AMD EPYC).", "RPBE single points on 4 structures in the DFT code, with a search for lower electronic states (253 atoms): 3,926 s on 16 vCPUs (AMD EPYC).", "r²SCAN+rVV10 force constants by finite differences in the DFT code, 10 runs (234 to 253 atoms): 1,732 to 15,660 s each on 16 vCPUs (AMD EPYC, Intel Xeon).", "r²SCAN+rVV10 force constants by finite differences in the DFT code, 2 runs (3 to 19 atoms): 57 to 1,078 s each on 8 vCPUs (AMD EPYC)."]}